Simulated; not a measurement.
{"formula": "CaTiTeO6", "space_group": "P312", "property": "point defect", "of": {"defect": "Te vacancy"}, "method": {"name": "r²SCAN supercell at one k-point, searched from several starting structures in PBEsol, corrected for its size, and set against HSE06's band edges", "program": "VASP 6.6.1, with our DFT code for the band edges and the permittivity, and pydefect 0.10.1 for the correction"}, "notes": ["Charges from +4 to −6 were calculated, in a supercell of 72 atoms whose images lie 10.0 Å apart. There, at one mean-value k-point, away from Γ, VASP relaxed 77 defect structures with PBEsol, and then, with r²SCAN, the best at each charge that the defect held. A relaxation stops, often at its first step in the second functional, once it is predicted to gain under 4 meV more in the first or 8 meV in the second, and that gain is counted. One that runs out of steps may have up to 50 meV left. The size correction (after Kumagai and Oba) uses a static permittivity of 9.3 to 15.8 by axis.", "O₂ is taken as no richer than at 1000 K and 1 bar, and all else is at 0 K.", "The remaining notes are on the crystal's structure and ground state.", "In a wide-gap oxide of Ti, V, Nb, Ta, Mo or W, the gap in r²SCAN is typically 0 to 15% below the measured edge of absorption, by our tests."], "caution": "Some of these results are doubtful; see the notes after them.", "values": {"host_band_gap_eV": 4.29, "stable_charges": null, "transition_levels": [{"charges": "+3/+2", "above_valence_band_eV": null, "below_conduction_band_eV": null}, {"charges": "+2/0", "above_valence_band_eV": null, "below_conduction_band_eV": null}, {"charges": "0/-1", "above_valence_band_eV": null, "below_conduction_band_eV": null}, {"charges": "-1/-2", "above_valence_band_eV": 3.01, "below_conduction_band_eV": 1.29}, {"charges": "-2/-3", "above_valence_band_eV": 3.64, "below_conduction_band_eV": 0.65}, {"charges": "-3/-4", "above_valence_band_eV": 3.67, "below_conduction_band_eV": 0.62}], "formation_energy_with_fermi_level_at_valence_band_top_eV": {"+4": 3.7, "+3": 3.56, "+2": null, "+1": 6.99, "0": null, "-1": 10.39, "-2": 13.4, "-3": 17.04, "-4": 20.71, "-5": 25.6, "-6": 30.2}, "formation_energy_with_fermi_level_in_mid_gap_eV": null, "growth_for_these_energies": {"favours_the_defect": "most", "chemical_potentials_from_elements_at_0_K_eV": {"Te": -1.46}, "in_equilibrium_with": ["O₂ gas at 1000 K and 1 bar", "solid CaTiO₃ from the Materials Project"]}, "opposite_growth": {"chemical_potentials_from_elements_at_0_K_eV": {"Te": -0.73}, "in_equilibrium_with": ["solid TiO₂ from the Materials Project", "solid CaTe₂O₅ from the Materials Project", "solid Ca₄Te₅O₁₄ from the Materials Project"], "adds_to_formation_energy_eV": 0.73}, "unpaired_electrons": {"+3": null, "+2": 0, "0": 0, "-1": 1, "-2": 0, "-3": 1, "-4": 0}}, "structure": {"cell": {"a": 5.16, "c": 5.007}, "sites": [["Ca", "1a", 0, 0, 0], ["Ti", "1d", "1/3", "2/3", 0.5], ["Te", "1f", "2/3", "1/3", 0.5], ["O", "6l", 0.3758, 0.0061, 0.7131]], "relaxed_in": "r²SCAN", "starting_structure": "a calculated one, made by putting other elements into a structure from the Materials Project or the Crystallography Open Database and relaxing it with the learned potential PET-OMat"}, "ground_state": {"method": "r²SCAN", "program": "our DFT code", "energy_above_hull_meV_per_atom": 0, "magnetic_order": "none"}, "notes_on_the_results": {"notes": ["Aligned by the mean electrostatic potential, HSE06's valence-band top lies 0.78 eV below r²SCAN's, and its conduction-band bottom 0.46 eV above r²SCAN's, whose gap is 3.06 eV with the supercell's settings. These values leave out spin–orbit coupling, which hardly changes the ground state's gap. Unless it is said below, a deep level stays put while those edges move, so its depth changes by that edge's shift.", "At a charge of −4, one O atom nearby moves 1.6 Å, and then has 2 O at 1.45 Å. At a charge of −3, with one unpaired electron and 86% of the atoms' spin on four O, its 6 nearest O (at first 1.93 Å away) move by up to 0.5 Å outwards and 0.3 Å inwards, and two O have formed a bond of 1.39 Å. At a charge of −2, one O atom nearby moves 1.6 Å towards the site, and then has 2 O at 1.44 to 1.47 Å. At a charge of −1, with one unpaired electron and 94% of the atoms' spin on three O, one O atom nearby moves 1.7 Å, and then has 2 O at 1.37 Å. At a charge of +3, with three unpaired electrons and 93% of the atoms' spin on six O, one O atom nearby moves 1.7 Å, and then has 1 O at 1.33 Å, while 2 other O atoms move 1.6 Å, and 6 atoms have between them formed 3 O–O bonds of 1.33 Å.", "At a charge of 0 it or the atoms near it can rearrange, but the best such structure that was found misses being stable by 0.36 eV where it comes nearest: one O atom nearby moves 2.5 Å, into the empty site, and then has 2 O at 1.35 to 1.39 Å.", "The following capture's numbers are only for information, and aren't settled, since the energy of one of its two charges isn't. At a charge of 0 the defect can capture an electron from the conduction-band bottom, which frees 2.95 eV. The atoms then rearrange, by 9.9 amu^½ Å in mass-weighted distance, and give 1.10 eV to phonons, so the emission peaks at 1.85 eV. Of that relaxation, 0.32 eV is the correction for the cell's size, mostly for the ions' polarisation beyond it. The motion and its forces are only those within the cell. An atom moves by 1.5 Å or more, so that distance is too long if a like site lies nearer. By the forces that set off that motion, the phonons' mean energy is 50 meV, and so the Huang–Rhys factor is 22. That makes the band 0.55 eV wide at half its height in the cold, and 0.64 eV at 300 K. The two states' parabolas cross 0.78 eV up, which is the classical barrier to capture without light. Any error in HSE06's gap passes into these energies. This capture is at the level (0/−1), 1.34 eV above the valence-band top and 2.95 eV below the conduction-band bottom. That isn't among the levels above, since the state at a charge of 0 misses being stable by 0.36 eV where it comes nearest. In that state, one O atom nearby moves 2.5 Å, into the empty site, and then has 2 O at 1.35 to 1.39 Å.", "At a charge of −4 at least one starting structure didn't settle, or rearranged the whole cell, and is left out. At a charge of −4 or above, the vacancy's holes can bond the anions around it in many ways. So further starting structures brought those anions together, or moved one towards the empty site. The most promising new structures, if any, were also relaxed in r²SCAN, and count where it finds them clearly lower. A still lower one isn't ruled out. The spin isn't settled, since with one unpaired electron the charge of +3 lies only about 0.01 eV higher than with three.", "The closed shell at a charge of +2 came out unstable beside a stable open one, from whose structure it wasn't started. So a lower form or spin of it may have been missed, and its energy and levels aren't settled. The closed shell at a charge of 0 came out unstable beside a stable open one, from whose structure it wasn't started. So a lower form or spin of it may have been missed, and its energy and levels aren't settled. That charge may be the lowest in mid-gap, so the energy there isn't settled.", "These numbers aren't settled, and are only for information. The charges that came out stable are +3, −1, −2, −3 and −4. With the Fermi level at the valence-band top, the formation energy came out at 5.87 eV at a charge of +2 and 9.04 eV at 0. Counted from the valence-band top, the runs put the level (+3/−1) at 1.71 eV. In mid-gap the formation energy came out at 8.24 eV.", "The size correction reaches 9.0 eV, so the energy at a charge of −2, −3, −4, −5 and −6 is less sure. The charge −3 is stable by only 0.01 eV, which is within this method's error, so it may not be stable at all. Its structure at a charge of +2 isn't described here, and may differ by bonds that are broken or made. Each charge's spin was chosen at a k-point that splits degenerate levels, and in PBEsol unless another came close there, so a higher one may be the true one. Only the nearest neighbours are listed, so longer bonds may be left out. In such a compound of Ti, HSE06's gap may be too wide as well as too narrow, and the levels' depths err with it. The edges' error also passes into the formation energies of charged states, and of those with a shallow or localised carrier."], "on_the_method": {"known_error": "This sort of defect wasn't checked systematically, but donors' levels deeper than 0.1 eV were 0.4 eV from measured ones on average, and anion vacancies' 0.6 eV; formation energies were 0.5 eV off for Schottky and Frenkel pairs, nearly all in halides, and a like calculation of neutral oxygen vacancies was 0.8 eV off."}}, "run_times": {"this_property": ["Our DFT code, r²SCAN single point (9 atoms, 96 k-points): 6 s on 4 vCPUs (AMD EPYC).", "Our DFT code, HSE06 single point with band energies (9 atoms, 4×4×4 k-mesh, bands at 2 k-points): 20 s on 16 vCPUs (AMD EPYC).", "Our DFT code, r²SCAN single point with band energies (9 atoms, 6×6×6 k-mesh, bands at 4 k-points): 8 s on 4 vCPUs (AMD EPYC).", "Our DFT code, r²SCAN DFPT Γ-point phonons, permittivity and Born charges with their ground state (9 atoms, 96 k-points, further k-points of its own for the field's response): 18 s on 16 vCPUs (AMD EPYC).", "pydefect, finite-size charge corrections, 90 runs: 2 to 4 s each on 4 vCPUs, summing to 3.4 min.", "Its runs, timed or not, include those on the perfect crystal, and any on an element, but not those behind its hull of competing phases."]}}